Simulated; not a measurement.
{"formula": "NbFe2Ni", "space_group": "P4/mmm", "property": "relaxed structure and formation energy", "method": {"name": "r²SCAN", "program": "dft", "known_error": "On magnetic metals in our tests, it missed measured formation enthalpies by 0.08 eV per atom and volumes by 2% on average. Its competing phases and elements may have used any of our builds. Put on one zero, their energies agreed within 0.13 meV per atom in nine of ten, but about one magnetic run in fifty ended in another state."}, "notes": ["A learned potential took the relaxation's first steps, and DFT finished it. No distortion of lower symmetry was looked for, except any that an order of spins or orbitals brings, so the crystal may be unstable against one.", "The hull is built from a list of measured and predicted phases of these elements, in the same method. Most of those were relaxed by a learned potential and then loosely by DFT, which in a few left the potential's cell as it was.", "In our tests the cohesive energies of 22 transition metals missed by 0.4 eV per atom on average, and a compound carries its elements' errors in proportion.", "The states at the Fermi level are averaged over about 0.1 eV.", "The formation energy is relative to bcc Nb, ferromagnetic bcc Fe and ferromagnetic fcc Ni.", "Our list of phases has no other structure of this formula, so none was compared.", "r²SCAN puts the magnetic metals Cr, Fe and Co too low in energy beside many of their compounds, so one that has been made can seem unstable, most of all where that element is among its competing phases. In our tests, the formation energies of CoSb, Co₂P, Zr₂Co, HfCo₂, FeGe, FeSi and Cr₃Si lay about 0.1 to 0.2 eV per atom above measured ones, but those of Pt's alloys with Cr or Fe (CrPt₃, FePt, FePt₃ and Fe₃Pt) lay about as far below.", "r²SCAN can give a metal moments that are too large, or that the real one lacks, and can choose the wrong order."], "values": {"formation_energy_eV_per_atom": 0.019, "energy_above_hull_meV_per_atom": 133, "cohesive_energy_eV_per_atom": 5.08, "band_gap_eV": 0.0, "states_at_fermi_level_per_eV_per_atom": 0.47, "unenhanced_sommerfeld_coefficient_mJ_per_K2_per_mol_of_atoms": 1.12, "density_g_per_cm3": 8.71, "volume_Å3_per_atom": 12.55, "magnetic_order": "ferrimagnetic", "kind_of_order_is_decided_in_this_method": true, "net_moment_μB_per_formula_unit": 2.85, "dimensions_of_bonding": 3, "is_polar": false, "nearest_neighbours_Å": {"Fe–Fe": 2.59, "Nb–Ni": 2.59}, "neighbours": {"Nb": "4 Ni at 2.59 Å and 8 Fe at 2.62 Å [cuboctahedron]", "Fe": "4 Fe at 2.59 Å, 4 Nb at 2.62 Å and 4 Ni at 2.62 Å [cuboctahedron]", "Ni": "4 Nb at 2.59 Å and 8 Fe at 2.62 Å [cuboctahedron]"}, "shortest_distances_of_other_pairs_Å": {"Nb–Nb": 3.67, "Ni–Ni": 3.67}, "lowest_mixture_of_other_formulas": [{"formula": "Fe15Ni", "space_group": "Pm-3m", "share_of_atoms": 0.533, "formation_energy_eV_per_atom": -0.029, "structure_is_by_analogy": true}, {"formula": "Nb7Ni6", "space_group": "R-3m", "share_of_atoms": 0.462, "formation_energy_eV_per_atom": -0.21, "structure_is_from": "the Materials Project"}, {"formula": "NbNi3", "space_group": "Pmmn", "share_of_atoms": 0.004, "formation_energy_eV_per_atom": -0.281, "structure_is_from": "the Materials Project"}], "energy_above_that_mixture_meV_per_atom": 133}, "structure": {"cell": {"a": 3.667, "c": 3.733}, "sites": [["Nb", "1a", 0, 0, 0], ["Fe", "2e", 0, 0.5, 0.5], ["Ni", "1c", 0.5, 0.5, 0]], "relaxed_in": "r²SCAN", "before_relaxation": {"source": "a calculated one from the Alexandria database", "space_group": "P4/mmm", "cell": {"a": 3.701, "c": 3.69}, "sites": [["Nb", "1a", 0, 0, 0], ["Fe", "2e", 0, 0.5, 0.5], ["Ni", "1c", 0.5, 0.5, 0]]}}, "run_times": {"relaxation_and_ground_state": ["The learned potential PET-OMat, first guess at the structure, which DFT may not use (4 atoms): 7 s on 4 vCPUs (AMD EPYC).", "r²SCAN single point, 4 runs (4 atoms, spin-polarised): from 11 s (180 k-points) to 45 s (768 k-points, light settings) on 4 vCPUs (Intel Xeon), summing to 2.0 min.", "r²SCAN relaxation (4 atoms, 686 k-points, spin-polarised, 7 steps): 20 s on 4 vCPUs (Intel Xeon).", "r²SCAN relaxation, 4 runs (spin-polarised): from 7 s (8 atoms, 384 k-points, 5 steps) to 25 s (16 atoms, 196 k-points, 6 steps) on 16 vCPUs (AMD EPYC), summing to 61 s.", "r²SCAN single point, 16 runs: from 7 s (4 atoms, 864 k-points, light settings) to 68 s (16 atoms, 216 k-points, spin-polarised, light settings) on 4 vCPUs (Intel Xeon), summing to 8.2 min.", "r²SCAN single point, 2 runs (16 atoms, spin-polarised): 12 s (256 k-points, light settings) and 22 s (484 k-points) on 16 vCPUs.", "r²SCAN single point with band energies (4 atoms, 4,056 k-points, bands at 370 k-points, spin-polarised): 10 s on 16 vCPUs (AMD EPYC).", "Together these used 70 vCPU-minutes."]}}